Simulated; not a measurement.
{"title": "Selective deposition: MoO₂Cl₂ [dichlorodioxomolybdenum] on a layer of the inhibitor SiMe₂(NMe₂)₂ [bis(dimethylamino)dimethylsilane] on bare C54-TiSi₂(001)", "layer": {"each_molecule_binds_by": "SiMe₂(NMe₂)₂ → SiC₄H₁₂N* + C₂H₆N*", "molecules_in_the_full_cell": 2, "molecules_per_nm2": 1.3, "note": "The layer is taken as given here, whether or not it would form and last at a process's temperature."}, "notation": "A star marks what is bound to the surface, and an inhibitor's group is written as its formula in square brackets.", "series": [{"series": "Selective deposition: MoO₂Cl₂ [dichlorodioxomolybdenum] on a layer of SiMe₂(NMe₂)₂ [bis(dimethylamino)dimethylsilane] on each surface", "what_changes": "the surface"}, {"series": "Selective deposition: each precursor on a layer of SiMe₂(NMe₂)₂ [bis(dimethylamino)dimethylsilane] on bare C54-TiSi₂(001)", "what_changes": "the precursor"}, {"series": "Selective deposition: MoO₂Cl₂ [dichlorodioxomolybdenum] on a layer of each inhibitor on bare C54-TiSi₂(001)", "what_changes": "the inhibitor"}], "method": {"slab": "The slab was cut from the bulk crystal, with 4 atomic layers. The lowest 2 are held at the bulk's places. Learned potentials proposed the layer's packing. For this record DFT relaxed all but the 48 held atoms of the slab's 150 (Ti₃₂Si₆₆C₁₂H₃₆N₄), in a periodic cell of 12.55 by 12.62 Å at 98° (1.57 nm²) that is 25 Å high. Those atoms and that height are the full layer's.", "dft": "Plane-wave PAW DFT, with a cutoff of 540 eV (around which the plane waves fade out), a 2×2 mesh of k-points shifted from Γ by 0.5 and 0.5 of a step, Gaussian smearing of 0.2 eV and a dipole correction. Each gas is one molecule in a box, at the same cutoff. Structures were converged on r²SCAN+rVV10's own forces, to 0.05 eV/Å, or at worst 0.1, unless a doubt says otherwise, by our optimiser, in which a learned potential only chooses the next point. Each energy is then a single point with a search for lower electronic states, magnetic ones included. The values in optB88-vdW and rev-vdW-DF2 are such single points on r²SCAN+rVV10's structures, and not those methods' own minima or saddles.", "search": "The structures were proposed by the potential PET-MAD (PET-MAD-S 1.6, learned from r²SCAN without spin), with D3(BJ) added. For binding, the whole precursor was dropped on the layer from up to 32 starts, and the lowest were briefly annealed with the layer. A reaction's own start counts as bound too, unless the potential's way in to it has a hump that would hinder it. A lower start behind such a hump is noted, or listed as a reaction if it binds by over 1.8 eV. Each search's energies count from the lowest, in DFT, of a few forms of the layer alone, among them any lower one that it had itself made. These reactions were searched, unless a note says otherwise: the sort that is fastest on the clean face and up to two others, at the roomiest places that the layer leaves, and the likeliest of a few sorts of attack on the inhibitor. For each, the precursor was lowered into the layer from up to 32 starts, held with its bonds half made, and annealed. The lowest structures were climbed to saddles, or scanned along those bonds. Where the top was low, the precursor was also drawn back out by stages, to look for a higher point on its way in. DFT then converged the best path's top and its products, but didn't follow the path between them. A saddle has a negative curvature in DFT along the reacting bonds, and may have soft unstable motions besides. Where none was reached, the top is a structure that springs held, without the springs' energy, which can lie above or below the true saddle. Where the way in has a top too, the values are for the one whose free energy at 500 K is estimated to be higher, and each rate takes whichever is higher by its own method and temperature. A second learned potential also annealed some of the best structures, and its structure is used where DFT found that clearly lower. A lower pose or path, or another reaction altogether, may exist.", "states": "All of these are r²SCAN+rVV10's, unless a key names another method. An atom's number is its place in the cell, and a bonded neighbour is any atom within about 1.3 times the sum of the covalent radii, which at a saddle can be a mere contact. Energies count from the surface before the step, with any arriving gas far away. Bader's charges are left out where their basins were doubtful, and on a slab with covalent bonds between like atoms, where their signs can mislead. Löwdin's are on another scale, and are too positive by the electrons that their orbitals miss, as their mean shows. The dipole is the whole cell's, and is positive where its positive end is on top. The room above a site is the mean distance to the inhibitors' nearest heavy atom from points 1.5, 3 and 4.5 Å above it, each counted up to 6 Å. Positions are those of the precursor and the atoms that hold it, with the vacuum along +z.", "rates": "Rates are by transition-state theory, from each named method's energies on r²SCAN+rVV10's structures, with a value for each temperature. The spread is the range of the methods' logarithms. rev-vdW-DF2 and optB88-vdW are close kin, so their agreement shows little. Gases are ideal, with their translation, rigid rotation, symmetry number and spin. Vibrations from the clean face are r²SCAN+rVV10's harmonic ones for the same sort of state without the inhibitor, so they leave out any entropy that crowding takes. Estimated vibrations come from a rule of ours, which turns a gas's rigid motions into soft vibrations and is fitted to calculated ones, so their prefactors are only typical ones. On 919 calculated states, most of them outside that fit, it misses the free energy's thermal part by 12% on average (about 13-fold in a rate at 280 °C), and by far more with bulky ligands, so it's shifted to match a like calculated state where there is one. Every site is taken to cover 0.2 nm², to match the calculated one, to ignore its neighbours and to trap each molecule that strikes it while it's empty. Desorption follows from that by detailed balance. “At once” marks a constant over kT/h, about 10¹³ s⁻¹, where this theory fails and no spread is given. A reaction's rate is how fast an unreacted site is converted for good, if that were its only reaction. A product can fall back until its by-product leaves, or until a further step uses it up, which is assumed to take a second. Only the time that a site spends unreacted is counted, so a rate can exceed that step's. A reaction with no barrier, whose product lies below the bound molecule, is taken straight from the gas, with no wait as that molecule, so its rate is an upper limit. The rate includes the wait for a molecule, so it can't exceed the collisions, and methods that all reach that limit may still differ on the barrier. Tunnelling, other conformers and a weakly bound molecule's free gliding are left out, so the spread isn't the whole error. These are single steps on an ideal face, and not rates of growth."}, "known_errors": ["This method's transition states missed our check against measurements: r²SCAN+rVV10 put 18 of 19, mostly of small molecules on silicon and metals, lower against the gas than experiments do, and was off by 0.38 eV on average (76% of their mean size, or 3.7 decades in a rate at 250 °C), and rev-vdW-DF2 by 0.30 eV (59%). A second check judged r²SCAN+rVV10's mean errors by pass marks that we fixed beforehand. Its measurements are mostly of small molecules, and its desorptions mostly of weakly bound ones, near 200 K. The 55 free-energy barriers to desorption from metals were 22% off, mostly too high, which passes, but is no better than guessing one value for all (rev-vdW-DF2 was 30% off, mostly too low, and misses). Without Au and Ag r²SCAN+rVV10's error is 32%, which would miss. The 31 on bare oxides and graphite were 18% off, which passes (rev-vdW-DF2 was 29% off, and misses). The 20 prefactors of desorption were 1.5 decades off, mostly too high, which only just passes, but is no better than guessing one value for all. The 16 free-energy barriers to a first reaction on metals were 26% off, mostly too low, which misses (rev-vdW-DF2 was 26% off, mostly too low, and misses). The 14 free-energy barriers to a layer's decomposition on metals were 51% off, mostly too high, which misses, and is no better than guessing one value for all (rev-vdW-DF2 was 50% off, and misses). The worst was four times too high, in a perfect layer that left its fragments no free site, and 3 more layers gave no value. The 10 chances that a precursor reacts at a collision were 4.2 decades off, too high in 8, which misses, and is no better than guessing one value for all (rev-vdW-DF2 was 4.0 decades off, too high in 8, and misses). About half of those references are our estimates from the dose that saturates a face, whereas the calculation is for its best site. The 12 chances that H₂ or CH₄ reacts at a collision with a metal were 1.6 decades off, too high in 12, which passes (rev-vdW-DF2 was 1.0 decades off, too high in 10, and passes). The 43 full layers' densities were 27% off, which misses. On metals the outcome was right for 42 of 43 molecules that react on heating, and 18 of 27 that leave whole, which misses. Another 5 of its slowest cases hadn't ended. No rate was checked for a precursor of Mo, Ru or Hf, on a native oxide, or for any precursor on a layer.", "The layer is one packing in a small periodic cell, on an ideal slab, and a missing molecule repeats in every cell. A real layer has a range of gaps, and boundaries and dirt, and can spread aside to make room. A co-reactant can also change it, as by hydrolysing a silane's remaining ligands. So these numbers don't say whether a real film grows. No barrier in a layer has been checked against a measurement.", "Forty cases on layers were searched again, from another seed and with twice the effort. In r²SCAN+rVV10, 76 bound states moved by 0.06 eV on average (5% of the binding), and three were lower by 0.2 to 0.9 eV. 126 reactions' tops moved by 0.15 eV (13% of their mean distance from the gas's level): 12 were lower by 0.2 to 1.3 eV, and 14 higher by 0.2 to 1.0. So the fastest rate at 250 °C moved over a hundredfold on 17 of 75 faces. Both searches share their potentials and their rules for sites, and can miss the same path.", "Outside the rates, energies are electronic ones, extrapolated to no smearing, with no zero-point, thermal or entropy terms and no spin–orbit coupling. They hold for this slab and coverage, and the slab's size wasn't varied for this case.", "These are calculated steps on ideal slabs, and no forecast of whether or where a film grows, even where the methods agree. A rule that we built on such steps called 22 of 50 published cases of selective deposition rightly (44%), where always saying “no selectivity” gets 25.", "The TiSi₂(001) slab isn't in its lowest form. The values here count from the slab as it was prepared, unless they say otherwise. We didn't test whether a state has taken a lower form."], "on_the_full_layer": {"the_layer_alone": {"room_above_the_roomiest_site_Å": 3.1, "loewdin_charges_e": {"mean of all atoms": 0.06}, "work_function_eV": 2.92, "dipole_e_Å": 0.83}, "binding": {"value": {"quantity": "adsorption energy of the whole precursor, which is negative where it binds", "eV": {"r²SCAN+rVV10": -4.98, "optB88-vdW": -4.63, "rev-vdW-DF2": -4.49}, "agreement": "The slab's 3 methods with dispersion agree on the sign, and span 0.49 eV, or 10% of r²SCAN+rVV10's value."}, "held_by": "bonding of its Mo to the face's Si, bonding of its O to the face's Ti, bonding of its O to the face's Si and bonding of its Cl to the face's Ti", "shortest_distances_Å": {"its O to the face's Si": 1.78, "its O to the face's Ti": 1.89, "its Mo to the face's Si": 2.34}, "height_of_its_Mo_above_the_undisturbed_layer's_highest_heavy_atom_Å": -1.6, "changes_among_the_surface's_own_bonds": "Si84–Si96 parted"}, "reactions": [{"sort": "scission of its Mo–Cl bond", "equation": "MoO₂Cl₂ → MoO₂Cl* + Cl*", "outcome": "No barrier to the change of bonds was calculated, since in the learned potential this path's top lay over 0.4 eV under the gas, and the precursor didn't stay whole at its start.", "values": [{"quantity": "reaction energy with all the products on the surface, from the layer and the gas apart", "eV": {"r²SCAN+rVV10": -5.65, "optB88-vdW": -5.38, "rev-vdW-DF2": -5.19}, "agreement": "The slab's 3 methods with dispersion agree on the sign, and span 0.46 eV, or 8% of r²SCAN+rVV10's value."}], "states": [{"state": "the products on the surface", "energy_eV": -5.65, "lengths_Å": {"Mo151–Cl155": 3.99, "Mo151–Si88": 2.35, "Cl155–Si90": 3.42}, "height_of_its_Mo_above_the_undisturbed_layer's_highest_heavy_atom_Å": -1.7, "bonded_neighbours_Å": {"Si88": "Mo151 2.35, Si63 2.50, Si92 2.69, Si90 2.93, Ti56 2.56, Ti79 2.72, Ti74 2.72, Ti80 2.84", "Si90": "Si66 2.40, Si86 2.58, Si81 2.75, Si88 2.93, Ti56 2.53, Ti73 2.66, Ti80 2.79, Ti74 2.91", "Mo151": "O152 1.94, O153 1.94, Si88 2.35, Si95 2.46, Cl154 2.39", "Cl155": "Ti74 2.29"}, "loewdin_charges_e": {"Si88": -0.09, "Si90": -0.15, "Mo151": 0.85, "Cl155": -0.36, "mean of all atoms": 0.06}, "work_function_eV": 3.97, "dipole_e_Å": -0.08}], "positions_Å": {"the products on the surface": "Ti74 2.31 11.79 12.55; Ti79 1.29 7.00 12.61; Ti80 -2.16 10.05 12.60; Si88 0.65 9.64 12.42; Si90 -0.55 12.31 12.33; Si95 -1.47 7.48 12.38; Mo151 -0.36 8.60 14.27; O152 -2.05 9.54 14.35; O153 0.76 7.02 14.35; Cl154 0.04 9.11 16.57; Cl155 1.81 11.91 14.78"}}, {"sort": "the reaction of a pose as DFT relaxed it", "equation": "MoO₂Cl₂ → its products* (Mo–Cl parted)", "outcome": "A pose that the learned potential had reached from the gas, with springs keeping the precursor whole, reacted as DFT relaxed it. No barrier before that pose was searched for.", "values": [{"quantity": "reaction energy with all the products on the surface, from the layer and the gas apart", "eV": {"r²SCAN+rVV10": -5.65, "optB88-vdW": -5.39, "rev-vdW-DF2": -5.19}, "agreement": "The slab's 3 methods with dispersion agree on the sign, and span 0.46 eV, or 8% of r²SCAN+rVV10's value."}], "states": [{"state": "the products on the surface", "energy_eV": -5.65, "height_of_its_Mo_above_the_undisturbed_layer's_highest_heavy_atom_Å": -1.7, "bonded_neighbours_Å": {"Mo151": "O152 1.93, O153 1.94, Si88 2.35, Si95 2.46, Cl154 2.38"}, "loewdin_charges_e": {"Mo151": 0.85, "mean of all atoms": 0.06}, "work_function_eV": 3.96, "dipole_e_Å": -0.07}]}], "not_searched": ["No further reaction was searched, since in the learned potential the precursor reacts freely with the face itself."], "note_on_the_rates": "The bound precursor hardly leaves at these temperatures, so its metal is taken up however slowly it then reacts.", "rates": {"celsius": [250, 400, 550], "gas_pressure_Pa": 10, "log10_collisions_with_a_site_per_second": [4.2, 4.2, 4.1], "the_whole_molecule": {"vibrations": "estimated", "entropy_of_adsorption_J_per_mol_K_at_400_C_and_1_bar": -191, "desorption": {"log10_prefactor_per_second_at_400_C": 17.9, "arrhenius_activation_energy_eV_at_400_C": {"r²SCAN+rVV10": 4.85, "rev-vdW-DF2": 4.36, "optB88-vdW": 4.5}, "log10_rate_constant_per_second": {"r²SCAN+rVV10": [-28.9, -18.4, -11.8], "rev-vdW-DF2": [-24.2, -14.8, -8.8], "optB88-vdW": [-25.5, -15.8, -9.7], "spread": [4.7, 3.6, 3.0]}}, "log10_share_of_sites_taken_if_it_did_not_react": {"r²SCAN+rVV10": [0.0, 0.0, 0.0], "rev-vdW-DF2": [0.0, 0.0, 0.0], "optB88-vdW": [0.0, 0.0, 0.0], "spread": [0.0, 0.0, 0.0]}}, "reactions": [{"equation": "MoO₂Cl₂ → MoO₂Cl* + Cl*", "note": "No barrier was found on the path to its product, so its rate is an upper limit.", "vibrations": "from the clean face and estimated", "log10_chance_that_a_colliding_molecule_reacts_before_it_leaves": {"r²SCAN+rVV10": [0.0, 0.0, 0.0], "rev-vdW-DF2": [0.0, 0.0, 0.0], "optB88-vdW": [0.0, 0.0, 0.0], "spread": [0.0, 0.0, 0.0]}, "log10_rate_per_site_per_second_if_it_were_the_only_reaction": {"r²SCAN+rVV10": [4.2, 4.2, 4.1], "rev-vdW-DF2": [4.2, 4.2, 4.1], "optB88-vdW": [4.2, 4.2, 4.1], "spread": [0.0, 0.0, 0.0]}}, {"equation": "MoO₂Cl₂ → its products* (Mo–Cl parted)", "note": "No barrier was found on the path to its product, so its rate is an upper limit.", "vibrations": "estimated", "log10_rate_per_site_per_second_if_it_were_the_only_reaction": {"r²SCAN+rVV10": [4.2, 4.2, 4.1], "rev-vdW-DF2": [4.2, 4.2, 4.1], "optB88-vdW": [4.2, 4.2, 4.1], "spread": [0.0, 0.0, 0.0]}}]}}, "on_the_layer_with_one_molecule_missing": {"the_layer_alone": {"room_above_the_roomiest_site_Å": 4.6, "work_function_eV": 3.26, "dipole_e_Å": 0.53}, "binding": {"value": {"quantity": "adsorption energy of the whole precursor, which is negative where it binds", "eV": {"r²SCAN+rVV10": -5.18, "optB88-vdW": -4.86, "rev-vdW-DF2": -4.73}, "agreement": "The slab's 3 methods with dispersion agree on the sign, and span 0.45 eV, or 9% of r²SCAN+rVV10's value."}, "held_by": "bonding of its Mo to the face's Si, bonding of its O to the face's Ti, bonding of its O to the face's Si and bonding of its Cl to the face's Ti", "shortest_distances_Å": {"its O to the face's Si": 1.8, "its O to the face's Ti": 1.89, "its Mo to the face's Si": 2.35}, "height_of_its_Mo_above_the_undisturbed_layer's_highest_heavy_atom_Å": -1.4, "bader_charge_of_the_bound_molecule_e": -2.3, "notes": ["optB88-vdW's values are less sure, since the program warned of the layer alone (density in vacuum).", "rev-vdW-DF2's values are less sure, since the program warned of the layer alone (density in vacuum)."]}, "reactions": [{"sort": "scission of its Mo–Cl bond", "equation": "MoO₂Cl₂ → MoO₂Cl* + Cl*, where the product has changes beyond this equation (1 more Cl parted from the Mo)", "outcome": "No barrier to the change of bonds was calculated, since in the learned potential this path's top lay over 0.4 eV under the gas, and the precursor didn't stay whole at its start.", "doubts": ["Some of these results are doubtful; see the notes after them."], "values": [{"quantity": "reaction energy with all the products on the surface, from the layer and the gas apart", "eV": {"r²SCAN+rVV10": -6.44, "optB88-vdW": -6.23, "rev-vdW-DF2": -6.04}, "agreement": "The slab's 3 methods with dispersion agree on the sign, and span 0.40 eV, or 6% of r²SCAN+rVV10's value."}], "notes": ["optB88-vdW's values are less sure, since the program warned of the products on the surface and the layer alone (density in vacuum).", "rev-vdW-DF2's values are less sure, since the program warned of the products on the surface and the layer alone (density in vacuum)."], "states": [{"state": "the products on the surface", "energy_eV": -6.44, "lengths_Å": {"Mo124–Cl128": 4.36, "Mo124–Si92": 2.35, "Cl128–Ti76": 2.27}, "height_of_its_Mo_above_the_undisturbed_layer's_highest_heavy_atom_Å": -1.6, "other_changes_among_the_surface's_own_bonds": "Si84–Si96 parted", "bonded_neighbours_Å": {"Ti76": "Cl128 2.27, 8 Si at 2.64 to 2.89", "Si92": "Mo124 2.35, Si68 2.47, Si82 2.61, Si87 2.92, Ti55 2.54, Ti74 2.68, Ti76 2.71, Ti79 2.85", "Mo124": "O125 1.91, O126 1.91, Si88 2.35, Si92 2.35", "Cl128": "Ti76 2.27"}, "bader_charges_e": {"Ti76": 1.41, "Si92": -0.31, "Mo124": 0.79, "Cl128": -0.65}, "work_function_eV": 3.92, "dipole_e_Å": -0.05}], "positions_Å": {"the products on the surface": "Ti74 2.25 11.66 12.65; Ti76 5.90 8.58 12.55; Ti79 1.36 7.10 12.67; Ti80 -2.30 10.10 12.54; Si88 0.34 9.57 12.39; Si92 3.27 9.20 12.39; Mo124 1.80 9.38 14.22; O125 2.11 11.25 14.47; O126 1.50 7.52 14.48; Cl127 -2.69 9.71 14.75; Cl128 6.06 8.64 14.82"}, "notes_on_the_results": {"doubts": ["Bonds that the equation doesn't show have changed in the products on the surface (Mo124–Cl127 parted), and its energy includes that."]}}, {"sort": "the reaction of a pose as DFT relaxed it", "equation": "MoO₂Cl₂ → its products* (Mo–Cl parted)", "outcome": "A pose that the learned potential had reached from the gas, with springs keeping the precursor whole, reacted as DFT relaxed it. No barrier before that pose was searched for.", "values": [{"quantity": "reaction energy with all the products on the surface, from the layer and the gas apart", "eV": {"r²SCAN+rVV10": -5.7, "optB88-vdW": -5.4, "rev-vdW-DF2": -5.27}, "agreement": "The slab's 3 methods with dispersion agree on the sign, and span 0.43 eV, or 8% of r²SCAN+rVV10's value."}], "notes": ["optB88-vdW's values are less sure, since the program warned of the products on the surface and the layer alone (density in vacuum).", "rev-vdW-DF2's values are less sure, since the program warned of the products on the surface and the layer alone (density in vacuum)."], "states": [{"state": "the products on the surface", "energy_eV": -5.7, "height_of_its_Mo_above_the_undisturbed_layer's_highest_heavy_atom_Å": -1.5, "bonded_neighbours_Å": {"Mo124": "O126 1.85, O125 1.97, Si92 2.33, Si88 2.56, Cl127 2.43"}, "bader_charges_e": {"Mo124": 1.02}, "work_function_eV": 3.68, "dipole_e_Å": 0.15}]}], "not_searched": ["No further reaction was searched, since in the learned potential the precursor reacts freely with the face itself."], "note_on_the_rates": "The bound precursor hardly leaves at these temperatures, so its metal is taken up however slowly it then reacts.", "rates": {"celsius": [250, 400, 550], "gas_pressure_Pa": 10, "log10_collisions_with_a_site_per_second": [4.2, 4.2, 4.1], "the_whole_molecule": {"vibrations": "estimated", "entropy_of_adsorption_J_per_mol_K_at_400_C_and_1_bar": -191, "desorption": {"log10_prefactor_per_second_at_400_C": 17.9, "arrhenius_activation_energy_eV_at_400_C": {"r²SCAN+rVV10": 5.06, "rev-vdW-DF2": 4.61, "optB88-vdW": 4.73}, "log10_rate_constant_per_second": {"r²SCAN+rVV10": [-30.9, -20.0, -13.1], "rev-vdW-DF2": [-26.5, -16.6, -10.3], "optB88-vdW": [-27.8, -17.6, -11.1], "spread": [4.4, 3.4, 2.8]}}, "log10_share_of_sites_taken_if_it_did_not_react": {"r²SCAN+rVV10": [0.0, 0.0, 0.0], "rev-vdW-DF2": [0.0, 0.0, 0.0], "optB88-vdW": [0.0, 0.0, 0.0], "spread": [0.0, 0.0, 0.0]}}, "reactions": [{"equation": "MoO₂Cl₂ → MoO₂Cl* + Cl*, where the product has changes beyond this equation (1 more Cl parted from the Mo)", "note": "No barrier was found on the path to its product, so its rate is an upper limit.", "vibrations": "from the clean face and estimated", "log10_chance_that_a_colliding_molecule_reacts_before_it_leaves": {"r²SCAN+rVV10": [0.0, 0.0, 0.0], "rev-vdW-DF2": [0.0, 0.0, 0.0], "optB88-vdW": [0.0, 0.0, 0.0], "spread": [0.0, 0.0, 0.0]}, "log10_rate_per_site_per_second_if_it_were_the_only_reaction": {"r²SCAN+rVV10": [4.2, 4.2, 4.1], "rev-vdW-DF2": [4.2, 4.2, 4.1], "optB88-vdW": [4.2, 4.2, 4.1], "spread": [0.0, 0.0, 0.0]}}, {"equation": "MoO₂Cl₂ → its products* (Mo–Cl parted)", "note": "No barrier was found on the path to its product, so its rate is an upper limit.", "vibrations": "estimated", "log10_rate_per_site_per_second_if_it_were_the_only_reaction": {"r²SCAN+rVV10": [4.2, 4.2, 4.1], "rev-vdW-DF2": [4.2, 4.2, 4.1], "optB88-vdW": [4.2, 4.2, 4.1], "spread": [0.0, 0.0, 0.0]}}]}}, "notes_on_the_results": {"doubts": ["This four-layer slab takes a slight (2×1) distortion, which is calculated and not a measured one."]}, "run_times": ["annealing of the layer with the learned potential PET-MAD and D3(BJ), 2 runs (123 to 150 atoms): 309 to 465 s each on 16 vCPUs (AMD EPYC).", "search for the precursor's poses on the layer with the learned potential PET-MAD and D3(BJ), 2 runs (128 to 155 atoms): 589 to 1,190 s each on 16 vCPUs (AMD EPYC, Intel Xeon).", "search for the precursor's reaction in the layer with the learned potential PET-MAD and D3(BJ), 2 runs (128 to 155 atoms): 1,998 to 2,106 s each on 16 vCPUs (Intel Xeon).", "r²SCAN+rVV10 relaxation of a molecule in the DFT code, with the learned potential PET-MAD choosing the steps (5 atoms): 22 s on 8 vCPUs (AMD EPYC).", "r²SCAN+rVV10 single point of a molecule in the DFT code, with a search for lower electronic states (5 atoms): 33 s on 8 vCPUs (AMD EPYC).", "r²SCAN+rVV10 relaxation, with the learned potential PET-MAD choosing the steps, 12 runs (123 to 155 atoms): 89 to 553 s each on 16 vCPUs (AMD EPYC, Intel Xeon).", "anneals by molecular dynamics, and relaxations with a learned potential, and not DFT, 2 runs (128 to 155 atoms): 47 to 121 s each on one shared H100.", "r²SCAN+rVV10 single point, with a search for lower electronic states, 8 runs (123 to 155 atoms): 587 to 1,942 s each on 16 vCPUs (AMD EPYC, Intel Xeon).", "rev-vdW-DF2 single point, with a search for lower electronic states, 8 runs (123 to 155 atoms): 341 to 1,140 s each on 16 vCPUs (AMD EPYC, Intel Xeon).", "optB88-vdW single point, with a search for lower electronic states, 8 runs (123 to 155 atoms): 219 to 1,255 s each on 16 vCPUs (AMD EPYC, Intel Xeon).", "rev-vdW-DF2 single point of a molecule in the DFT code, with a search for lower electronic states (5 atoms): 16 s on 8 vCPUs (AMD EPYC).", "optB88-vdW single point of a molecule in the DFT code, with a search for lower electronic states (5 atoms): 15 s on 8 vCPUs (AMD EPYC)."]}